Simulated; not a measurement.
{"conductor": "Ru (hcp)", "space_group": "P6_3/mmc (194)", "shape": "a free-standing (10-10) film with both faces ending in Ru that, as cut, lies 0.78 Å above the next layer", "atoms_in_the_bare_cut's_repeat": "Ru2", "nominal_thickness_nm_at_r²SCAN's_lattice": 0.23, "series": ["The (10-10) films of Ru (hcp) with both faces ending in Ru that, as cut, lies 0.78 Å above the next layer"], "about": "The ballistic conductance counts the channels that are open along the current, with the atoms at rest. It's the most that this perfect periodic structure could pass, with ideal contacts, and isn't a resistivity: a real line conducts far less once it's longer than a mean free path, and roughness can scatter its surface's states most.", "method": "Plane-wave PAW DFT in VASP, in r²SCAN, PBEsol and RPBE, at 450 eV, with the datasets Ru_pv, about 15 Å of vacuum and no dipole correction. The structure is r²SCAN's, and in PBEsol and RPBE it's scaled evenly to that method's own bulk volume, without being relaxed again. The self-consistent run, which gives the work function, has a Gaussian smearing of 0.06 eV, and k-points that span 60 Å or more. In its fixed potential we took the bands and their slopes at 1427 k-points in r²SCAN, on a mesh that is 3 times as fine near the Fermi level. Our own script then continued each level linearly across its cell of that mesh, found the chemical potential at 300 K, and averaged the number of open channels over the electrons' energies. The bulk's values are calculated likewise, along the same direction. The nominal thickness is that of a layer that holds the conductor's atoms at the bulk's mean volume for an atom. The excess energy is at 0 K, over as much of the bulk crystal as its atoms make. 1 fΩ m² is 10⁻¹⁵ Ω m², and one quantum is 77.5 µS.", "structure_found_by": "It's a flat cut through the crystal. It keeps r²SCAN's bulk lattice along its plane, in the shortest repeat. PBEsol relaxed all its atoms, both as cut and from a shaken start with no symmetry. The shaken one ended 0.023 eV lower, and r²SCAN then relaxed that. Longer repeats and other packings weren't searched, so it needn't be the lowest form, and a real film might reconstruct or break up. r²SCAN's relaxation has 0.1 eV of smearing, and k-points that span 40 Å or more. With those it also tried a start with parallel moments and one with mixed signs. The cell is 0.368 eV lower with moments, so it was relaxed again with them, and the other methods start from those. Each method's final run also started from larger moments, whose state is taken, with no further relaxation, if it's over 3 meV lower. Another magnetic order may be lower still.", "tests": "Our sums gave free electrons' exact conductance within 1% in one, two and three dimensions, but they can miscount at a node or a small gap, usually upwards, unless the mesh there is very fine. Several metals' bulk conductances are within about 1% of those that a second code, our DFT code, gave by another method, and CoSi's and CuAl2's within 3%. A finer mesh moved most tested bulks' by at most about 1%. In seven films, of Cu, Ru, Mo, NiAl, MoP, CoSi and NbAs, a cutoff of 600 eV, 5 Å more vacuum, denser k-points or a finer mesh for the bands moved r²SCAN's conductance by at most 1.1%, its excess energy by 0.4% and its work function by 0.03 eV (0.7%). ", "lab_check": "The conductance hasn't been checked against measurements. The work functions missed our check, on 24 clean faces of ten elements, in films of 1.5 nm or more, against Derry, Kern and Worth's recommended values (as arXiv:1902.07811 quotes them). On average r²SCAN's were 0.28 eV (5.9%) off, PBEsol's 0.20 eV (4.2%) and RPBE's 0.41 eV (8.7%), mostly too low, where our mark was 5%. Their changes between faces were 38 to 43% off, against a mark of 35%, though about 89% had the right sign.", "doubts": ["Some of these results are doubtful; see the notes after them."], "results": {"r²SCAN": {"ballistic_conductance_along": {"[1-210]": {"in_quanta_of_2e2_over_h_per_nm_of_width": 6.22, "per_area_of_the_cross_section_per_fOhm_m2": 2.05, "the_bulk's_per_fOhm_m2": 1.46, "over_the_bulk's": 1.41, "quanta_with_the_chemical_potential_shifted_by_eV": {"-0.2": 6.16, "-0.1": 6.15, "+0.1": 6.07, "+0.2": 6.3}, "percent_in_the_up_spin": 40, "conductivity_over_the_bulk's_if_all_states_had_one_lifetime": 1.39}, "[0001]": {"in_quanta_of_2e2_over_h_per_nm_of_width": 5.35, "per_area_of_the_cross_section_per_fOhm_m2": 1.77, "the_bulk's_per_fOhm_m2": 1.68, "over_the_bulk's": 1.05, "quanta_with_the_chemical_potential_shifted_by_eV": {"-0.2": 5.04, "-0.1": 5.23, "+0.1": 4.85, "+0.2": 4.87}, "percent_in_the_up_spin": 42, "conductivity_over_the_bulk's_if_all_states_had_one_lifetime": 0.655}}, "density_of_states_at_the_chemical_potential_per_eV_and_atom_of_the_conductor": 1.12, "the_bulk's_density_of_states": 0.771, "work_function_eV": 4.98, "excess_energy_eV_per_atom": 2.133, "excess_energy_per_nominal_surface_J_m2": 2.96, "moments_in_the_atoms'_spheres_muB": {"least": 1.2, "most": 1.2, "sum": 2.4}}, "PBEsol": {"lengths_scaled_by": 0.9942, "ballistic_conductance_along": {"[1-210]": {"in_quanta_of_2e2_over_h_per_nm_of_width": 6.94, "per_area_of_the_cross_section_per_fOhm_m2": 2.31, "the_bulk's_per_fOhm_m2": 1.47, "over_the_bulk's": 1.57, "quanta_with_the_chemical_potential_shifted_by_eV": {"-0.2": 6.93, "-0.1": 7.02, "+0.1": 7.07, "+0.2": 7.15}, "percent_in_the_up_spin": 41, "conductivity_over_the_bulk's_if_all_states_had_one_lifetime": 1.3}, "[0001]": {"in_quanta_of_2e2_over_h_per_nm_of_width": 6.1, "per_area_of_the_cross_section_per_fOhm_m2": 2.03, "the_bulk's_per_fOhm_m2": 1.69, "over_the_bulk's": 1.2, "quanta_with_the_chemical_potential_shifted_by_eV": {"-0.2": 5.54, "-0.1": 6.04, "+0.1": 6.04, "+0.2": 6.11}, "percent_in_the_up_spin": 49, "conductivity_over_the_bulk's_if_all_states_had_one_lifetime": 0.662}}, "density_of_states_at_the_chemical_potential_per_eV_and_atom_of_the_conductor": 1.54, "the_bulk's_density_of_states": 0.777, "work_function_eV": 5.3, "excess_energy_eV_per_atom": 2.399, "excess_energy_per_nominal_surface_J_m2": 3.37, "moments_in_the_atoms'_spheres_muB": {"least": 0.8, "most": 0.8, "sum": 1.6}}, "RPBE": {"lengths_scaled_by": 1.0099, "ballistic_conductance_along": {"[1-210]": {"in_quanta_of_2e2_over_h_per_nm_of_width": 6.9, "per_area_of_the_cross_section_per_fOhm_m2": 2.26, "the_bulk's_per_fOhm_m2": 1.43, "over_the_bulk's": 1.57, "quanta_with_the_chemical_potential_shifted_by_eV": {"-0.2": 6.46, "-0.1": 6.77, "+0.1": 6.8, "+0.2": 6.45}, "percent_in_the_up_spin": 42, "conductivity_over_the_bulk's_if_all_states_had_one_lifetime": 1.41}, "[0001]": {"in_quanta_of_2e2_over_h_per_nm_of_width": 6.09, "per_area_of_the_cross_section_per_fOhm_m2": 1.99, "the_bulk's_per_fOhm_m2": 1.65, "over_the_bulk's": 1.21, "quanta_with_the_chemical_potential_shifted_by_eV": {"-0.2": 5.59, "-0.1": 6.07, "+0.1": 5.87, "+0.2": 5.21}, "percent_in_the_up_spin": 48, "conductivity_over_the_bulk's_if_all_states_had_one_lifetime": 0.752}}, "density_of_states_at_the_chemical_potential_per_eV_and_atom_of_the_conductor": 1.43, "the_bulk's_density_of_states": 0.845, "work_function_eV": 4.95, "excess_energy_eV_per_atom": 1.935, "excess_energy_per_nominal_surface_J_m2": 2.63, "moments_in_the_atoms'_spheres_muB": {"least": 0.95, "most": 0.95, "sum": 1.9}}, "PBEsol+SOC": {"no_result": "It's magnetic in PBEsol, and we added spin–orbit coupling only where there are no moments."}}, "agreement_on_the_conductance_per_area": {"[1-210]": {"range_across_methods_as_percent_of_their_mean": 11, "it_is": "above the bulk's in every method"}, "[0001]": {"range_across_methods_as_percent_of_their_mean": 14, "it_is": "above the bulk's in every method"}}, "inside_the_film": {"about": "In r²SCAN. The shares of the conductance along [1-210] weigh each state by its projections on the atoms' spheres, which favour d orbitals.", "layers": 2, "spacings_of_the_top_layers_in_the_bulk_and_here_A": [[0.782, 0.655]], "percent_of_the_conductance_by_layer_from_the_top": [["Ru", 50.0], ["Ru", 50.0]]}, "structure_in_r²SCAN": {"repeat_A": [[2.7086, 0.0, 0.0], [0.0, 4.2646, 0.0]], "currents'_directions": {"[1-210]": [1.0, 0.0, 0.0], "[0001]": [0.0, 1.0, 0.0]}, "atoms_A": [["Ru", 1.432, 5.337, 7.502], ["Ru", -0.05, 3.205, 8.157]], "their_moments_muB": [1.2, 1.2]}, "notes_on_the_results": {"doubts": ["The density hadn't fully settled in the relaxation's last step, so the structure and the moments that are listed with it are less sure.", "It has moments in r²SCAN, unlike the bulk in these runs. r²SCAN tends to overestimate a metal's moments, so they may be too large or spurious."]}, "run_times": ["r²SCAN relaxation of a bulk crystal, in VASP, 2 runs (2 atoms): 24 to 67 s each on 16 vCPUs (AMD EPYC).", "r²SCAN bands of a bulk crystal, in VASP (2 atoms): 178 s on 16 vCPUs (AMD EPYC).", "PBEsol relaxation of a bulk crystal, in VASP, 2 runs (2 atoms): 9 to 29 s each on 16 vCPUs (AMD EPYC).", "PBEsol bands of a bulk crystal, in VASP (2 atoms): 74 s on 16 vCPUs (AMD EPYC).", "RPBE relaxation of a bulk crystal, in VASP, 2 runs (2 atoms): 18 to 44 s each on 16 vCPUs (AMD EPYC, Intel Xeon).", "RPBE bands of a bulk crystal, in VASP (2 atoms): 67 s on 16 vCPUs (AMD EPYC).", "PBEsol bands with spin–orbit coupling of a bulk crystal, in VASP (2 atoms): 340 s on 16 vCPUs (AMD EPYC).", "PBEsol relaxation of a film, in VASP, 2 runs (2 atoms): 25 to 51 s each on 16 vCPUs (AMD EPYC, Intel Xeon).", "r²SCAN relaxation of a film, in VASP, 2 runs (2 atoms): 213 to 295 s each on 16 vCPUs (AMD EPYC, Intel Xeon).", "r²SCAN single point of a film, in VASP, 3 runs (2 atoms): 90 to 278 s each on 16 vCPUs (AMD EPYC).", "r²SCAN bands of a film, in VASP (2 atoms): 1,528 s on 16 vCPUs (AMD EPYC).", "r²SCAN single point of a bulk crystal, in VASP (2 atoms): 294 s on 16 vCPUs (AMD EPYC).", "PBEsol bands of a film, in VASP (2 atoms): 682 s on 16 vCPUs (AMD EPYC).", "PBEsol single point of a film, in VASP (2 atoms): 91 s on 16 vCPUs (AMD EPYC).", "PBEsol single point of a bulk crystal, in VASP (2 atoms): 55 s on 16 vCPUs (AMD EPYC).", "RPBE bands of a film, in VASP (2 atoms): 773 s on 16 vCPUs (AMD EPYC).", "RPBE single point of a film, in VASP (2 atoms): 182 s on 16 vCPUs (AMD EPYC).", "RPBE single point of a bulk crystal, in VASP (2 atoms): 94 s on 16 vCPUs (AMD EPYC)."]}